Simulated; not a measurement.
{"formula": "SrNiRuO6", "space_group": "C2", "property": "lattice thermal conductivity", "of": {"temperature_K": 300}, "method": {"name": "harmonic phonons by finite displacements in r²SCAN+U", "program": "Our DFT code for the forces and phonopy 4.13 for the interpolation, with our own scripts for the force constants and sums", "known_error": "In our tests of r²SCAN, 11 of 136 crystals with a measured structure had an imaginary mode, and in 7 crystals whose lowest mode was at 20i to 73i cm⁻¹, VASP's lay within 9 cm⁻¹ of it."}, "notes": ["Wavevectors q are in the reciprocal axes of the conventional cell. After ≡ comes the shortest equivalent one.", "The remaining notes are on the crystal's structure and ground state.", "r²SCAN+U can choose the wrong magnetic order, or give one to a crystal that really has none."], "caution": "Some of these results are doubtful; see the notes after them.", "values": {"conductivity_W_per_m_K": null}, "structure": {"cell": {"a": 4.941, "b": 8.76, "c": 5.373, "beta": 91.28}, "sites": [["Sr", "2a", 0, 0, 0], ["Ni", "2b", 0, 0.3349, 0.5], ["Ru", "2b", 0, 0.6626, 0.5], ["O", "4c", 0.1197, 0.4965, 0.3062], ["O", "4c", 0.1898, 0.8134, 0.3028], ["O", "4c", 0.1877, 0.1983, 0.3045]], "relaxed_in": "r²SCAN+U (U = 2.4 eV on Ni)", "starting_structure": "a calculated one from the Alexandria database"}, "ground_state": {"method": "r²SCAN+U", "program": "our DFT code", "energy_above_hull_meV_per_atom": 74, "magnetic_order": "ferromagnetic", "kind_of_order_is_decided_in_this_method": false}, "notes_on_the_results": {"notes": ["No conductivity was calculated, since the Boltzmann equation needs every phonon to be real.", "With so small a gap the electrons are smeared by 0.15 eV, as a metal's are, which can put some of them across it.", "There are imaginary modes at 2 of the 6 wavevectors that were calculated. The lowest calculated mode is 35i cm⁻¹ at the zone-boundary point q = (1, 0, 0) ≡ (0, 1, 0). It has 55% of its kinetic energy on Ru, 19% on O, 15% on Ni and 11% on Sr, and moves the atoms mostly along a. Ru moves furthest. So the crystal would distort at 0 K, unless zero-point motion prevents it. Heat can make such a structure stable, which harmonic phonons can't show.", "The remaining notes are on the crystal's structure and ground state.", "The magnetic order is undecided, since the lowest states are too close to rank with confidence.", "The crystal has moments on Ru, which has no U, and in our tests on such compounds so narrow a gap in r²SCAN+U was typically a seventh of HSE06's.", "The ground state leaves out spin–orbit coupling, which is strong on Ru, and can change or remove the moments, and with them the order and any gap."]}, "run_times": {"this_property": ["Our DFT code, r²SCAN+U single point, 189 runs (spin-polarised): from 21 s (9 atoms, 576 k-points) to 2.9 min (18 atoms, 640 k-points) on 16 vCPUs (AMD EPYC), summing to 4.3 h.", "phonopy, phonon spectrum and thermal properties from given force constants (9 atoms): 2 s on 4 vCPUs (AMD EPYC).", "phonopy, phonon density of states from given force constants (9 atoms): 2 s on 4 vCPUs (AMD EPYC).", "Together these used 68 vCPU-hours."]}}